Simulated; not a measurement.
{"formula": "Pd4Cu4Au3", "space_group": "Immm", "property": "Bader charges", "method": {"name": "r²SCAN, with Bader's analysis of the density", "program": "our DFT code", "known_error": "In our tests on over 100 crystals, our DFT code's and VASP's mean charges of an element differed by 0.01 e in the median, and by about 0.3 e at most, in perchlorates, where our DFT code's match a calculation with all the electrons."}, "notes": ["Sites are numbered by element in the order of the structure's list, and are given only where an element's atoms differ by 0.05 e or more.", "A Bader charge is not an oxidation state: in a salt it's usually smaller, and in an alloy it also counts how the atoms share the space.", "Our own script averages the atoms' charges, and gives any maximum of the density on a bond between two like atoms of a non-metal or metalloid to those atoms.", "Electrons between the atoms, as in an electride, count as an atom's unless the density has a maximum there.", "The values leave out spin–orbit coupling."], "structure": {"cell": {"a": 2.807, "b": 3.65, "c": 31.089}, "sites": [["Pd", "4i", 0, 0, 0.1888], ["Pd", "4i", 0, 0, 0.4499], ["Cu", "4i", 0, 0, 0.0926], ["Cu", "4i", 0, 0, 0.2707], ["Au", "2a", 0, 0, 0], ["Au", "4i", 0, 0, 0.3618]], "relaxed_in": "r²SCAN", "starting_structure": "a calculated one from the Alexandria database"}, "values": {"mean_charges_e": {"Pd": -0.12, "Cu": 0.28, "Au": -0.22}, "charges_of_unlike_sites_e": {"Pd1": -0.16, "Pd2": -0.08, "Cu1": 0.35, "Cu2": 0.22, "Au1": -0.15, "Au2": -0.25}, "mean_basin_volumes_Å3": {"Pd": 15.4, "Cu": 11.3, "Au": 17.4}}, "ground_state": {"method": "r²SCAN", "program": "our DFT code", "energy_above_hull_meV_per_atom": 38, "magnetic_order": "none"}, "run_times": {"this_property": ["Our DFT code, r²SCAN single point with Bader charges (11 atoms, 648 k-points): 23 s on 16 vCPUs (AMD EPYC)."]}}